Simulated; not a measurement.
{"series": "exchange with a surface group, as the crystal changes (reaction: SiH₄(g) + Cl* → H* + SiH₃Cl(g); face: (111); cover of the other sites: Cl)", "what_changes": "the crystal", "about": "These values are gathered from the members' own records, and the series may have further members that aren't given here. A pair of members is compared in the methods that have both. The methods disagree on it if two put it in opposite orders, each by more than any stated margin, and it's otherwise too close to tell if one is within that margin. Signs are counted likewise. A percentage is null where the mean size is within the margin. Agreement between methods doesn't show that they're right.", "quantities": [{"quantity": "the barrier from the lowest earlier minimum on the surface to the saddle, in eV", "methods_and_checks": ["Plane-wave PAW DFT on slabs in the DFT code, with no zero-point terms. A learned potential proposed the structures, r²SCAN+rVV10 converged them, and any other method is a single point on those. This sort of step hasn't been checked against measurements. Where 17 of our saddles' energies from the gas were set against experiments, mostly for small molecules on silicon and metals, r²SCAN+rVV10 was off by 0.38 eV on average (70% of their mean size), and too low in 16. On the same structures the error was 0.30 eV (55%) in rev-vdW-DF2, 0.28 eV (51%) in RPBE. RPBE has no dispersion term, so can put a state that dispersion binds, as it does a large adsorbed molecule, far too high. The methods' agreement is therefore also counted without it. A value “on a cluster” is a hybrid's on the slab, corrected to the named method on a cluster that is cut from it, and so isn't independent of that hybrid's."], "members": [{"member": "Ge, at a surface Ge atom", "r²SCAN+rVV10": 1.75, "CCSD(T) on a cluster": 2.05, "HSE06-D3(BJ)": 1.76, "rev-vdW-DF2": 1.64, "RPBE": 2.18, "ωB97M-V on a cluster": 1.97}, {"member": "Si, at a surface Si atom", "r²SCAN+rVV10": 2.08, "CCSD(T) on a cluster": 2.29, "HSE06-D3(BJ)": 2.03, "rev-vdW-DF2": 1.99, "RPBE": 2.56, "ωB97M-V on a cluster": 2.22}], "agreement": {"margin": 0.03, "all methods but CCSD(T) on a cluster and RPBE and ωB97M-V on a cluster": {"on_each_member's_sign": {"agree": 2, "disagree": 0}, "on_each_pair's_order": {"agree": 1, "disagree": 0}}, "all methods": {"on_each_member's_sign": {"agree": 2, "disagree": 0}, "on_each_pair's_order": {"agree": 1, "disagree": 0}}, "HSE06-D3(BJ) against r²SCAN+rVV10": {"on_each_member's_sign": {"agree": 2, "disagree": 0}, "on_each_pair's_order": {"agree": 1, "disagree": 0}, "mean_difference": -0.02, "mean_absolute_difference_as_percent_of_the_mean_size": 1.6, "mean_absolute_difference_in_changes_between_members_as_percent_of_their_mean_size": 18.2}, "rev-vdW-DF2 against r²SCAN+rVV10": {"on_each_member's_sign": {"agree": 2, "disagree": 0}, "on_each_pair's_order": {"agree": 1, "disagree": 0}, "mean_difference": -0.1, "mean_absolute_difference_as_percent_of_the_mean_size": 5.2, "mean_absolute_difference_in_changes_between_members_as_percent_of_their_mean_size": 6.1}, "CCSD(T) on a cluster against r²SCAN+rVV10": {"on_each_member's_sign": {"agree": 2, "disagree": 0}, "on_each_pair's_order": {"agree": 1, "disagree": 0}, "mean_difference": 0.255, "mean_absolute_difference_as_percent_of_the_mean_size": 13.3, "mean_absolute_difference_in_changes_between_members_as_percent_of_their_mean_size": 27.3}, "RPBE against r²SCAN+rVV10": {"on_each_member's_sign": {"agree": 2, "disagree": 0}, "on_each_pair's_order": {"agree": 1, "disagree": 0}, "mean_difference": 0.455, "mean_absolute_difference_as_percent_of_the_mean_size": 23.8, "mean_absolute_difference_in_changes_between_members_as_percent_of_their_mean_size": 15.2}, "ωB97M-V on a cluster against r²SCAN+rVV10": {"on_each_member's_sign": {"agree": 2, "disagree": 0}, "on_each_pair's_order": {"agree": 1, "disagree": 0}, "mean_difference": 0.18, "mean_absolute_difference_as_percent_of_the_mean_size": 9.4, "mean_absolute_difference_in_changes_between_members_as_percent_of_their_mean_size": 24.2}}}, {"quantity": "the largest rise on the whole way from the reactants to the products, any desorption included, in eV", "methods_and_checks": ["Plane-wave PAW DFT on slabs in the DFT code, with no zero-point terms. A learned potential proposed the structures, r²SCAN+rVV10 converged them, and any other method is a single point on those. This sort of step hasn't been checked against measurements. Where 17 of our saddles' energies from the gas were set against experiments, mostly for small molecules on silicon and metals, r²SCAN+rVV10 was off by 0.38 eV on average (70% of their mean size), and too low in 16. On the same structures the error was 0.30 eV (55%) in rev-vdW-DF2, 0.28 eV (51%) in RPBE. RPBE has no dispersion term, so can put a state that dispersion binds, as it does a large adsorbed molecule, far too high. The methods' agreement is therefore also counted without it. A value “on a cluster” is a hybrid's on the slab, corrected to the named method on a cluster that is cut from it, and so isn't independent of that hybrid's."], "members": [{"member": "Ge, at a surface Ge atom", "r²SCAN+rVV10": 1.75, "CCSD(T) on a cluster": 2.05, "HSE06-D3(BJ)": 1.76, "rev-vdW-DF2": 1.64, "RPBE": 2.25, "ωB97M-V on a cluster": 1.97}, {"member": "Si, at a surface Si atom", "r²SCAN+rVV10": 2.08, "CCSD(T) on a cluster": 2.29, "HSE06-D3(BJ)": 2.03, "rev-vdW-DF2": 1.99, "RPBE": 2.62, "ωB97M-V on a cluster": 2.22}], "agreement": {"margin": 0.03, "all methods but CCSD(T) on a cluster and RPBE and ωB97M-V on a cluster": {"on_each_member's_sign": {"agree": 2, "disagree": 0}, "on_each_pair's_order": {"agree": 1, "disagree": 0}}, "all methods": {"on_each_member's_sign": {"agree": 2, "disagree": 0}, "on_each_pair's_order": {"agree": 1, "disagree": 0}}, "HSE06-D3(BJ) against r²SCAN+rVV10": {"on_each_member's_sign": {"agree": 2, "disagree": 0}, "on_each_pair's_order": {"agree": 1, "disagree": 0}, "mean_difference": -0.02, "mean_absolute_difference_as_percent_of_the_mean_size": 1.6, "mean_absolute_difference_in_changes_between_members_as_percent_of_their_mean_size": 18.2}, "rev-vdW-DF2 against r²SCAN+rVV10": {"on_each_member's_sign": {"agree": 2, "disagree": 0}, "on_each_pair's_order": {"agree": 1, "disagree": 0}, "mean_difference": -0.1, "mean_absolute_difference_as_percent_of_the_mean_size": 5.2, "mean_absolute_difference_in_changes_between_members_as_percent_of_their_mean_size": 6.1}, "CCSD(T) on a cluster against r²SCAN+rVV10": {"on_each_member's_sign": {"agree": 2, "disagree": 0}, "on_each_pair's_order": {"agree": 1, "disagree": 0}, "mean_difference": 0.255, "mean_absolute_difference_as_percent_of_the_mean_size": 13.3, "mean_absolute_difference_in_changes_between_members_as_percent_of_their_mean_size": 27.3}, "RPBE against r²SCAN+rVV10": {"on_each_member's_sign": {"agree": 2, "disagree": 0}, "on_each_pair's_order": {"agree": 1, "disagree": 0}, "mean_difference": 0.52, "mean_absolute_difference_as_percent_of_the_mean_size": 27.2, "mean_absolute_difference_in_changes_between_members_as_percent_of_their_mean_size": 12.1}, "ωB97M-V on a cluster against r²SCAN+rVV10": {"on_each_member's_sign": {"agree": 2, "disagree": 0}, "on_each_pair's_order": {"agree": 1, "disagree": 0}, "mean_difference": 0.18, "mean_absolute_difference_as_percent_of_the_mean_size": 9.4, "mean_absolute_difference_in_changes_between_members_as_percent_of_their_mean_size": 24.2}}}, {"quantity": "the saddle's energy from the gas, in eV", "methods_and_checks": ["Plane-wave PAW DFT on slabs in the DFT code, with no zero-point terms. A learned potential proposed the structures, r²SCAN+rVV10 converged them, and any other method is a single point on those. This sort of step hasn't been checked against measurements. Where 17 of our saddles' energies from the gas were set against experiments, mostly for small molecules on silicon and metals, r²SCAN+rVV10 was off by 0.38 eV on average (70% of their mean size), and too low in 16. On the same structures the error was 0.30 eV (55%) in rev-vdW-DF2, 0.28 eV (51%) in RPBE. RPBE has no dispersion term, so can put a state that dispersion binds, as it does a large adsorbed molecule, far too high. The methods' agreement is therefore also counted without it. A value “on a cluster” is a hybrid's on the slab, corrected to the named method on a cluster that is cut from it, and so isn't independent of that hybrid's."], "members": [{"member": "Ge, at a surface Ge atom", "r²SCAN+rVV10": 1.61, "CCSD(T) on a cluster": 1.88, "HSE06-D3(BJ)": 1.58, "rev-vdW-DF2": 1.51, "RPBE": 2.25, "ωB97M-V on a cluster": 1.81}, {"member": "Si, at a surface Si atom", "r²SCAN+rVV10": 1.94, "CCSD(T) on a cluster": 2.13, "HSE06-D3(BJ)": 1.85, "rev-vdW-DF2": 1.85, "RPBE": 2.62, "ωB97M-V on a cluster": 2.06}], "agreement": {"margin": 0.03, "all methods but CCSD(T) on a cluster and RPBE and ωB97M-V on a cluster": {"on_each_member's_sign": {"agree": 2, "disagree": 0}, "on_each_pair's_order": {"agree": 1, "disagree": 0}}, "all methods": {"on_each_member's_sign": {"agree": 2, "disagree": 0}, "on_each_pair's_order": {"agree": 1, "disagree": 0}}, "HSE06-D3(BJ) against r²SCAN+rVV10": {"on_each_member's_sign": {"agree": 2, "disagree": 0}, "on_each_pair's_order": {"agree": 1, "disagree": 0}, "mean_difference": -0.06, "mean_absolute_difference_as_percent_of_the_mean_size": 3.4, "mean_absolute_difference_in_changes_between_members_as_percent_of_their_mean_size": 18.2}, "rev-vdW-DF2 against r²SCAN+rVV10": {"on_each_member's_sign": {"agree": 2, "disagree": 0}, "on_each_pair's_order": {"agree": 1, "disagree": 0}, "mean_difference": -0.095, "mean_absolute_difference_as_percent_of_the_mean_size": 5.4, "mean_absolute_difference_in_changes_between_members_as_percent_of_their_mean_size": 3.0}, "CCSD(T) on a cluster against r²SCAN+rVV10": {"on_each_member's_sign": {"agree": 2, "disagree": 0}, "on_each_pair's_order": {"agree": 1, "disagree": 0}, "mean_difference": 0.23, "mean_absolute_difference_as_percent_of_the_mean_size": 13.0, "mean_absolute_difference_in_changes_between_members_as_percent_of_their_mean_size": 24.2}, "RPBE against r²SCAN+rVV10": {"on_each_member's_sign": {"agree": 2, "disagree": 0}, "on_each_pair's_order": {"agree": 1, "disagree": 0}, "mean_difference": 0.66, "mean_absolute_difference_as_percent_of_the_mean_size": 37.2, "mean_absolute_difference_in_changes_between_members_as_percent_of_their_mean_size": 12.1}, "ωB97M-V on a cluster against r²SCAN+rVV10": {"on_each_member's_sign": {"agree": 2, "disagree": 0}, "on_each_pair's_order": {"agree": 1, "disagree": 0}, "mean_difference": 0.16, "mean_absolute_difference_as_percent_of_the_mean_size": 9.0, "mean_absolute_difference_in_changes_between_members_as_percent_of_their_mean_size": 24.2}}}, {"quantity": "the adsorption energy, in eV", "methods_and_checks": ["Plane-wave PAW DFT on slabs in the DFT code, with no zero-point terms. A learned potential proposed the structures, r²SCAN+rVV10 converged them, and any other method is a single point on those. This sort of step hasn't been checked against measurements. Where 17 of our saddles' energies from the gas were set against experiments, mostly for small molecules on silicon and metals, r²SCAN+rVV10 was off by 0.38 eV on average (70% of their mean size), and too low in 16. On the same structures the error was 0.30 eV (55%) in rev-vdW-DF2, 0.28 eV (51%) in RPBE. RPBE has no dispersion term, so can put a state that dispersion binds, as it does a large adsorbed molecule, far too high. The methods' agreement is therefore also counted without it. A value “on a cluster” is a hybrid's on the slab, corrected to the named method on a cluster that is cut from it, and so isn't independent of that hybrid's."], "members": [{"member": "Ge, at a surface Ge atom", "r²SCAN+rVV10": -0.13, "CCSD(T) on a cluster": -0.17, "HSE06-D3(BJ)": -0.18, "rev-vdW-DF2": -0.13, "RPBE": 0.07, "ωB97M-V on a cluster": -0.16}, {"member": "Si, at a surface Si atom", "r²SCAN+rVV10": -0.14, "CCSD(T) on a cluster": -0.16, "HSE06-D3(BJ)": -0.18, "rev-vdW-DF2": -0.14, "RPBE": 0.06, "ωB97M-V on a cluster": -0.16}], "agreement": {"margin": 0.03, "all methods but CCSD(T) on a cluster and RPBE and ωB97M-V on a cluster": {"on_each_member's_sign": {"agree": 2, "disagree": 0}, "on_each_pair's_order": {"agree": 0, "disagree": 0, "too_close_to_tell": 1}}, "all methods": {"on_each_member's_sign": {"agree": 0, "disagree": 2}, "on_each_pair's_order": {"agree": 0, "disagree": 0, "too_close_to_tell": 1}}, "HSE06-D3(BJ) against r²SCAN+rVV10": {"on_each_member's_sign": {"agree": 2, "disagree": 0}, "on_each_pair's_order": {"agree": 0, "disagree": 0, "too_close_to_tell": 1}, "mean_difference": -0.045, "mean_absolute_difference_as_percent_of_the_mean_size": 33.3, "mean_absolute_difference_in_changes_between_members_as_percent_of_their_mean_size": null}, "rev-vdW-DF2 against r²SCAN+rVV10": {"on_each_member's_sign": {"agree": 2, "disagree": 0}, "on_each_pair's_order": {"agree": 0, "disagree": 0, "too_close_to_tell": 1}, "mean_difference": 0.0, "mean_absolute_difference_as_percent_of_the_mean_size": 0.0, "mean_absolute_difference_in_changes_between_members_as_percent_of_their_mean_size": null}, "CCSD(T) on a cluster against r²SCAN+rVV10": {"on_each_member's_sign": {"agree": 2, "disagree": 0}, "on_each_pair's_order": {"agree": 0, "disagree": 0, "too_close_to_tell": 1}, "mean_difference": -0.03, "mean_absolute_difference_as_percent_of_the_mean_size": 22.2, "mean_absolute_difference_in_changes_between_members_as_percent_of_their_mean_size": null}, "RPBE against r²SCAN+rVV10": {"on_each_member's_sign": {"agree": 0, "disagree": 2}, "on_each_pair's_order": {"agree": 0, "disagree": 0, "too_close_to_tell": 1}, "mean_difference": 0.2, "mean_absolute_difference_as_percent_of_the_mean_size": 148.1, "mean_absolute_difference_in_changes_between_members_as_percent_of_their_mean_size": null}, "ωB97M-V on a cluster against r²SCAN+rVV10": {"on_each_member's_sign": {"agree": 2, "disagree": 0}, "on_each_pair's_order": {"agree": 0, "disagree": 0, "too_close_to_tell": 1}, "mean_difference": -0.025, "mean_absolute_difference_as_percent_of_the_mean_size": 18.5, "mean_absolute_difference_in_changes_between_members_as_percent_of_their_mean_size": null}}}, {"quantity": "the reaction energy, in eV", "methods_and_checks": ["Plane-wave PAW DFT on slabs in the DFT code, with no zero-point terms. A learned potential proposed the structures, r²SCAN+rVV10 converged them, and any other method is a single point on those. This sort of step hasn't been checked against measurements. Where 17 of our saddles' energies from the gas were set against experiments, mostly for small molecules on silicon and metals, r²SCAN+rVV10 was off by 0.38 eV on average (70% of their mean size), and too low in 16. On the same structures the error was 0.30 eV (55%) in rev-vdW-DF2, 0.28 eV (51%) in RPBE. RPBE has no dispersion term, so can put a state that dispersion binds, as it does a large adsorbed molecule, far too high. The methods' agreement is therefore also counted without it. A value “on a cluster” is a hybrid's on the slab, corrected to the named method on a cluster that is cut from it, and so isn't independent of that hybrid's."], "members": [{"member": "Ge, at a surface Ge atom", "r²SCAN+rVV10": -0.26, "CCSD(T) on a cluster": -0.26, "HSE06-D3(BJ)": -0.22, "rev-vdW-DF2": -0.2, "RPBE": -0.42, "ωB97M-V on a cluster": -0.25}, {"member": "Si, at a surface Si atom", "r²SCAN+rVV10": -0.04, "CCSD(T) on a cluster": -0.03, "HSE06-D3(BJ)": 0.0, "rev-vdW-DF2": -0.02, "RPBE": -0.29, "ωB97M-V on a cluster": -0.01}], "agreement": {"margin": 0.03, "all methods but CCSD(T) on a cluster and RPBE and ωB97M-V on a cluster": {"on_each_member's_sign": {"agree": 1, "disagree": 0, "too_close_to_tell": 1}, "on_each_pair's_order": {"agree": 1, "disagree": 0}}, "all methods": {"on_each_member's_sign": {"agree": 1, "disagree": 0, "too_close_to_tell": 1}, "on_each_pair's_order": {"agree": 1, "disagree": 0}}, "HSE06-D3(BJ) against r²SCAN+rVV10": {"on_each_member's_sign": {"agree": 1, "disagree": 0, "too_close_to_tell": 1}, "on_each_pair's_order": {"agree": 1, "disagree": 0}, "mean_difference": 0.04, "mean_absolute_difference_as_percent_of_the_mean_size": 26.7, "mean_absolute_difference_in_changes_between_members_as_percent_of_their_mean_size": 0.0}, "rev-vdW-DF2 against r²SCAN+rVV10": {"on_each_member's_sign": {"agree": 1, "disagree": 0, "too_close_to_tell": 1}, "on_each_pair's_order": {"agree": 1, "disagree": 0}, "mean_difference": 0.04, "mean_absolute_difference_as_percent_of_the_mean_size": 26.7, "mean_absolute_difference_in_changes_between_members_as_percent_of_their_mean_size": 18.2}, "CCSD(T) on a cluster against r²SCAN+rVV10": {"on_each_member's_sign": {"agree": 1, "disagree": 0, "too_close_to_tell": 1}, "on_each_pair's_order": {"agree": 1, "disagree": 0}, "mean_difference": 0.005, "mean_absolute_difference_as_percent_of_the_mean_size": 3.3, "mean_absolute_difference_in_changes_between_members_as_percent_of_their_mean_size": 4.5}, "RPBE against r²SCAN+rVV10": {"on_each_member's_sign": {"agree": 2, "disagree": 0}, "on_each_pair's_order": {"agree": 1, "disagree": 0}, "mean_difference": -0.205, "mean_absolute_difference_as_percent_of_the_mean_size": 136.7, "mean_absolute_difference_in_changes_between_members_as_percent_of_their_mean_size": 40.9}, "ωB97M-V on a cluster against r²SCAN+rVV10": {"on_each_member's_sign": {"agree": 1, "disagree": 0, "too_close_to_tell": 1}, "on_each_pair's_order": {"agree": 1, "disagree": 0}, "mean_difference": 0.02, "mean_absolute_difference_as_percent_of_the_mean_size": 13.3, "mean_absolute_difference_in_changes_between_members_as_percent_of_their_mean_size": 9.1}}}]}